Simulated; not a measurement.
{"formula": "C14H8N2O2", "space_group": "P2_1/c", "property": "effective masses", "method": {"name": "r²SCAN+rVV10 without spin–orbit coupling or phonons, as the bare bands' conductivity masses, averaged over each edge's carriers at 300 K", "program": "The DFT code and BoltzTraP2 26.3.1"}, "notes": ["A carrier's mass is the harmonic mean over directions.", "The distance to the next band is the least at one k-point, among the states within 0.1 eV of the edge.", "Coordinates of k are in the reciprocal axes of the conventional cell.", "The remaining notes are on the crystal's structure and ground state.", "In a crystal of molecules, the gap in r²SCAN+rVV10 was typically 35 to 45% narrower than by G₀W₀ in our tests."], "structure": {"cell": {"a": 4.572, "b": 16.033, "c": 8.037, "beta": 120.59}, "sites": [["C", "4e", 0.0284, 0.1971, 0.2993], ["C", "4e", 0.0838, 0.1584, 0.4696], ["C", "4e", 0.1461, 0.0267, 0.0459], ["C", "4e", 0.1347, 0.5978, 0.0315], ["C", "4e", 0.2443, 0.676, 0.3804], ["C", "4e", 0.4047, 0.578, 0.212], ["C", "4e", 0.465, 0.6149, 0.3845], ["H", "4e", 0.0938, 0.5689, 0.8997], ["H", "4e", 0.2037, 0.2447, 0.3086], ["H", "4e", 0.3054, 0.1758, 0.606], ["H", "4e", 0.2796, 0.705, 0.511], ["O", "4e", 0.3434, 0.0208, 0.242], ["N", "4e", 0.245, 0.0802, 0.9632]], "relaxed_in": "r²SCAN+rVV10", "starting_structure": "a measured one from the Crystallography Open Database"}, "values": {"electron_mass_mₑ": 5.0, "electron_masses_by_direction_mₑ": {"at 15° from the normal to the bc plane": 2.6, "at 15° from c": 8.4, "along b": 11}, "electron_density_of_states_mass_mₑ": 7.1, "effective_density_of_conduction_states_at_300_K_per_cm3": 4.7e+20, "conduction_bottom_at": "near k = (0.01, 0, 0.39)", "distance_to_the_next_conduction_band_eV": 0.0, "hole_mass_mₑ": 8.4, "hole_masses_by_direction_mₑ": {"at 5° from a": 3.6, "at 5° from the normal to the ab plane": 21, "along b": 30}, "hole_density_of_states_mass_mₑ": 8.6, "effective_density_of_valence_states_at_300_K_per_cm3": 6.3e+20, "valence_top_at": "zone-boundary point k = (0.5, 0, 0)", "distance_to_the_next_valence_band_eV": 0.0}, "ground_state": {"method": "r²SCAN+rVV10", "program": "dft", "energy_above_hull_meV_per_atom": 266, "magnetic_order": "none"}, "notes_on_the_results": {"on_the_method": {"known_error": "We have no test on crystals of molecules or on bands as narrow as its electrons' and holes', whose masses depend strongly on the functional, and whose real carriers often hop as small polarons."}}, "run_times": {"this_property": ["r²SCAN+rVV10 single point with band energies, 6 runs (52 atoms, 20 k-points): from 9 s (bands at 42 k-points) to 53 s (bands at 269 k-points) on 16 vCPUs, summing to 3.6 min.", "BoltzTraP2, band interpolation and Boltzmann transport (52 atoms, 5 bands, 411 irreducible k-points): 4 s on 4 vCPUs (AMD EPYC).", "Together these used 58 vCPU-minutes."]}}